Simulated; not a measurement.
{"formula": "CrGeOS", "space_group": "Cm", "property": "magnetic ordering temperature, exchange couplings and magnons", "method": {"name": "r²SCAN fit to collinear orders' energies, with a classical Monte Carlo", "program": "The DFT code and UppASD 6.0.2", "known_error": "On insulators in our tests, it came within a quarter of the measured ordering temperature for 8 of 17, and was mostly too high."}, "notes": ["These values belong to the calculated collinear order, which may well not be the real one, and another order would have others.", "The couplings are from the energies of collinear orders, with the relaxed crystal held. 27 runs were made, in cells of up to 32 atoms. The k-meshes have 40 to 150 points.", "The model leaves out anisotropy, which can hold a collinear order against a small gain.", "The Curie–Weiss temperature is much rougher than an ordering temperature, and can have the wrong sign where couplings compete.", "A coupling's neighbours are the number of such pairs that an atom of its first site has, on average.", "With the same couplings, quantum spins S would have mean-field and Curie–Weiss temperatures (S + 1)/S times as large as these classical ones.", "For Cr, Mn, Fe and Ni, r²SCAN's couplings are about 1.2 to 2.2 times too strong (judging by Alaei et al., arXiv:2504.15764). Classical spins order too low, which partly hides that in the temperature.", "The remaining notes are on the crystal's structure and ground state.", "r²SCAN can choose the wrong magnetic order, or give one to a crystal that really has none."], "caution": "Some of these results are doubtful; see the notes after them.", "structure": {"cell": {"a": 9.133, "b": 3.209, "c": 5.119, "beta": 109.98}, "sites": [["Cr", "2a", 0, 0, 0], ["Ge", "2a", 0.1667, 0, 0.6218], ["O", "2a", 0.8717, -0.5, 0.8319], ["S", "2a", 0.6951, 0, 0.2786]], "relaxed_in": "r²SCAN", "starting_structure": "a calculated one from the Alexandria database"}, "values": {"neel_temperature_K": null, "mean_field_temperature_K": null, "curie_weiss_temperature_K": -296, "model_keeps_the_order": false, "magnon_bandwidth_meV": null, "mean_spins_with_what_they_induce_μB": {"Cr": 4.0}, "chief_couplings": [{"pair": "Cr–Cr", "distance_Å": 3.21, "neighbours": 2, "spins": "opposed", "J_meV": -10.4}, {"pair": "Cr–Cr", "distance_Å": 4.84, "neighbours": 2, "spins": "opposed", "J_meV": -2.0}, {"pair": "Cr–Cr", "distance_Å": 4.84, "neighbours": 2, "spins": "parallel", "J_meV": -1.8}, {"pair": "Cr–Cr", "distance_Å": 5.12, "neighbours": 2, "spins": "opposed", "J_meV": -7.0}, {"pair": "Cr–Cr", "distance_Å": 5.8, "neighbours": 2, "spins": "parallel", "J_meV": -1.7}, {"pair": "Cr–Cr", "distance_Å": 5.8, "neighbours": 2, "spins": "opposed", "J_meV": -1.6}, {"pair": "Cr–Cr", "distance_Å": 6.03, "neighbours": 2, "spins": "parallel", "J_meV": -4.8}, {"pair": "Cr–Cr", "distance_Å": 6.05, "neighbours": 2, "spins": "parallel", "J_meV": -5.2}, {"pair": "Cr–Cr", "distance_Å": 6.42, "neighbours": 2, "spins": "parallel", "J_meV": -1.2}, {"pair": "Cr–Cr", "distance_Å": 6.64, "neighbours": 2, "spins": "parallel", "J_meV": -0.7}, {"pair": "Cr–Cr", "distance_Å": 6.64, "neighbours": 2, "spins": "opposed", "J_meV": -0.6}, {"pair": "Cr–Cr", "distance_Å": 7.37, "neighbours": 4, "spins": "half opposed", "J_meV": -0.5}]}, "ground_state": {"method": "r²SCAN", "program": "dft", "energy_above_hull_meV_per_atom": 377, "magnetic_order": "antiferromagnetic"}, "notes_on_the_results": {"notes": ["They are fitted to E = −Σ J e·e over pairs of unit vectors, so a positive J favours parallel spins. There are 13 couplings, out to 7.4 Å, which take in those of longer bonds. The fit misses the energies by 0.58 meV per spin, where those energies span 51 meV per spin. So large a misfit could hide weak couplings that matter, so the results are rough. One of the orders lies 5.9 meV per spin below the calculated order.", "All of one atom's couplings add up to: Cr +12.7 meV. In such a sum each counts as positive where it favours this order. In the model, parallel spins lie 45 meV per spin above this order, with the structure held.", "Cooled in UppASD, the model ends in another collinear order, 6.0 meV per spin below this order. That gain is 48.7% of the cooled state's energy. In that state the Cr–Cr pairs at 5.12 Å that are opposed in this order have a mean cosine of +1.00, and the Cr–Cr pairs at 6.05 Å that are parallel in this order have a mean cosine of −1.00.", "In a classical Monte Carlo (UppASD) the cooled state orders at 45 K, against 96 K in mean field. Since that state isn't the collinear order that was calculated, neither of its temperatures is given as a value. In one direction its order has next to no stiffness, since its layers or chains are hardly coupled or since couplings cancel, and a lone layer or chain of such spins never quite orders. So the Monte Carlo's figure is only an estimate: the temperature at which the order spreads across the finite sample that was simulated, or across one of its layers. Whether and where the real crystal orders would depend on its anisotropy and on quantum fluctuations, which are left out.", "The remaining notes are on the crystal's structure and ground state.", "The crystal's relaxation moved far from the starting structure.", "Without a U, the gap in r²SCAN of a compound with moments on an open d shell can be several times too narrow."]}, "run_times": {"this_property": ["r²SCAN single point, 27 runs (spin-polarised): from 6 s (16 atoms, 75 k-points) to 72 s (32 atoms, 45 k-points) on 16 vCPUs, summing to 13 min.", "UppASD, classical Heisenberg Monte Carlo temperature scan with the model's ground state (2 spins and 26 couplings per cell, supercells of some thousands of spins): 20 s on 16 vCPUs (Intel Xeon).", "Together these used 3.5 vCPU-hours."]}}